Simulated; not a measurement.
{"formula": "Cs2Rb2Sb2O5", "space_group": "Cm", "property": "electric field gradients and quadrupole couplings", "method": {"name": "r²SCAN+rVV10", "program": "dft", "known_error": "In our tests on 74 crystals, 83 quadrupole couplings of various elements lay typically 10% from the measured ones, and within 25% four times in five, though small ones can be far off."}, "notes": ["The gradients are for atoms at rest. Vzz is the tensor's principal value of largest size. A coupling is the size of eQVzz/h, for the isotope's tabulated quadrupole moment Q (Stone, IAEA, INDC(NDS)-0833, 2021). A site's number counts its element's sites in the structure's order.", "Spin–orbit coupling is left out, which can move the gradients at and beside Sb. In our tests it moved some heavy elements' by next to nothing, and Bi's in Bi₂Se₃ by over half.", "The remaining notes are on the crystal's structure and ground state.", "The gap in r²SCAN+rVV10 is typically 20 to 30% too narrow, by our tests."], "caution": "Some of these results are doubtful; see the notes after them.", "values": {"sites": {"Cs1": {"Vzz_1e21_V_per_m2": 14.2, "asymmetry": 0.12, "isotope": "133Cs", "quadrupole_coupling_size_MHz": 1.18, "highest_NQR_line_MHz": 0.252}, "Cs2": {"Vzz_1e21_V_per_m2": -7.7, "asymmetry": 0.03, "isotope": "133Cs", "quadrupole_coupling_size_MHz": 0.639, "highest_NQR_line_MHz": 0.137}, "Rb1": {"Vzz_1e21_V_per_m2": 13.0, "asymmetry": 0.13, "isotope": "87Rb", "quadrupole_coupling_size_MHz": 41.9, "highest_NQR_line_MHz": 21.0}, "Rb2": {"Vzz_1e21_V_per_m2": 2.3, "asymmetry": 0.92, "isotope": "87Rb", "quadrupole_coupling_size_MHz": 7.41, "highest_NQR_line_MHz": 4.2}, "Sb1": {"Vzz_1e21_V_per_m2": -32.4, "asymmetry": 0.83, "Vzz_axis": "at 55° to its shortest bond (to O)", "isotope": "121Sb", "quadrupole_coupling_size_MHz": 426, "highest_NQR_line_MHz": 116}, "Sb2": {"Vzz_1e21_V_per_m2": -33.0, "asymmetry": 0.81, "Vzz_axis": "at 55° to its shortest bond (to O)", "isotope": "121Sb", "quadrupole_coupling_size_MHz": 434, "highest_NQR_line_MHz": 118}, "O1": {"Vzz_1e21_V_per_m2": 10.2, "asymmetry": 0.22, "isotope": "17O", "quadrupole_coupling_size_MHz": 6.33, "highest_NQR_line_MHz": 1.88}, "O2": {"Vzz_1e21_V_per_m2": 7.93, "asymmetry": 0.35, "isotope": "17O", "quadrupole_coupling_size_MHz": 4.91, "highest_NQR_line_MHz": 1.44}, "O3": {"Vzz_1e21_V_per_m2": 7.81, "asymmetry": 0.29, "isotope": "17O", "quadrupole_coupling_size_MHz": 4.84, "highest_NQR_line_MHz": 1.43}}}, "structure": {"cell": {"a": 10.288, "b": 6.754, "c": 7.919, "beta": 98.64}, "sites": [["Cs", "2a", 0, 0, 0], ["Cs", "2a", 0.3271, 0, 0.3535], ["Rb", "2a", -0.0003, 0, 0.5105], ["Rb", "2a", 0.6593, 0, 0.6508], ["Sb", "2a", 0.3585, 0, 0.8433], ["Sb", "2a", 0.6574, 0, 0.1919], ["O", "2a", 0.5468, 0, 0.9611], ["O", "4b", 0.0834, 0.2827, 0.2993], ["O", "4b", 0.3773, 0.2193, 0.6962]], "relaxed_in": "r²SCAN+rVV10", "starting_structure": "a calculated one from the Open Quantum Materials Database"}, "ground_state": {"method": "r²SCAN+rVV10", "program": "dft", "energy_above_hull_meV_per_atom": 14, "magnetic_order": "none"}, "notes_on_the_results": {"notes": ["By Löwdin's projections, Sb1's p orbital along the axis of Vzz holds 0.94 electrons, and the two across it 0.60 each on average; Sb2's p orbital along the axis of Vzz holds 0.96 electrons, and the two across it 0.60 each on average. These counts move charge from anions to cations, so they compare only between sites with like neighbours, and to about 0.03 electron. In our tests such counts followed large changes of a gradient, but not always those of about 10%.", "Where the asymmetry is near 1, Vzz's sign and axis say little."]}, "run_times": {"this_property": ["r²SCAN+rVV10 single point with electric field gradients (11 atoms, 144 k-points): 20 s on 16 vCPUs (Intel Xeon).", "r²SCAN+rVV10 single point (11 atoms, 144 k-points): 20 s on 16 vCPUs (Intel Xeon).", "Together these used 11 vCPU-minutes."]}}